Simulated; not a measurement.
{"formula": "BiScSe3", "space_group": "R3m", "property": "piezoelectric response", "method": {"name": "r²SCAN+rVV10, from the Berry phases and stresses of strained cells, the Born charges and the vibrations at Γ, at 0 K, with the response to a field in r²SCAN", "program": "dft", "known_error": "In our tests of r²SCAN on three crystals like wurtzite, d₃₃ was 2 to 20% from the measured one, and a soft crystal's coefficients, or those whose electrons' and atoms' parts largely cancel, can be much further off."}, "notes": ["The coefficients are the independent ones of one domain, in Voigt's notation, with x along a and y in the plane of a and b. e is for a held strain, and d for a free crystal. Both change sign in the inverted crystal.", "The remaining notes are on the crystal's structure and ground state.", "Without spin–orbit coupling, the gap in r²SCAN+rVV10 of a compound of Pb, Bi or Po can be far wider than the real one, as it is in PbTe and Bi₂Te₃.", "With spin–orbit coupling a gap in r²SCAN+rVV10 is usually too narrow, so it needn't be nearer the real one than the gap without."], "caution": "Some of these results are doubtful; see the notes after them.", "structure": {"cell": {"a": 3.987, "c": 28.801}, "sites": [["Sc", "3a", 0, 0, 0], ["Bi", "3a", 0, 0, 0.2025], ["Se", "3a", 0, 0, 0.3784], ["Se", "3a", 0, 0, 0.6088], ["Se", "3a", 0, 0, 0.8137]], "relaxed_in": "r²SCAN+rVV10", "starting_structure": "a guess, made by putting other elements into a structure that a learned potential had relaxed, and scaling its cell"}, "values": {"largest_longitudinal_e_C_per_m2": 0.96, "largest_longitudinal_d_pC_per_N": 13.9, "largest_shear_d_pC_per_N": 23.8, "size_of_hydrostatic_d_pC_per_N": 17.4, "largest_longitudinal_g_mV_m_per_N": 119, "largest_thickness_coupling_k2_percent": 9.0, "largest_shear_thickness_coupling_k2_percent": 5.0, "largest_clamped_film_e31f_C_per_m2": 0.79, "largest_harvesting_figure_GPa": 2.0, "e_C_per_m2": {"e15": 0.31, "e22": 0.71, "e31": 0.47, "e33": 0.67}, "d_pC_per_N": {"d15": 13.2, "d22": 9.9, "d31": 2.2, "d33": 12.9}, "elastic_constants_GPa": {"C11": 91.0, "C12": 26.8, "C13": 16.3, "C33": 46.1, "C44": 15.2, "C14": -5.6}}, "ground_state": {"method": "r²SCAN+rVV10", "program": "dft", "energy_above_hull_meV_per_atom": 42, "magnetic_order": "none"}, "notes_on_the_results": {"notes": ["The longitudinal e is largest in size along (x, y, z) = (0.00, 0.90, 0.44), at +0.96 C/m². Of that, +0.21 comes from the electrons with the atoms held, and +0.75 from the atoms' shifts, to which the vibration at 49 cm⁻¹ (47% Se, 38% Bi and 15% Sc, by kinetic energy) gives +1.02.", "A plate's most nearly longitudinal thickness vibration has a coupling k² of up to 9.0%, with the plate's normal along c. Along it, the static permittivity with the cell held is 11.1, and the stiffness against stretching is 46 GPa. A shear thickness vibration's k² is up to 5.0%, with the normal along a. Its motion is along (x, y, z) = (0.00, 0.95, −0.30), with an e of 0.77 C/m² in size and a stiffness at zero field of 33.8 GPa. The static permittivity along that normal is 37.5.", "In a film that its substrate holds in the plane, the transverse coefficient e₃₁,f, which is the charge on its faces for a stretch in the plane, is up to 0.79 C/m² in size, with the film's normal along (x, y, z) = (0.00, −1.00, 0.09). With that normal, e₃₁,f is +0.79 C/m² for a stretch along (x, y, z) = (1.00, 0.00, 0.00), against +0.09 for one across that. Of the +0.79, +0.18 comes from the electrons with the atoms held, and +0.61 from the atoms' shifts, to which the vibration at 108 cm⁻¹ (85% Se, by kinetic energy) gives +0.44. The harvesting figure e₃₁,f²/ε is up to 2.0 GPa, with the normal along (x, y, z) = (0.00, −0.81, 0.59), where e₃₁,f is 0.71 C/m² in size and the film's relative permittivity is 29.3.", "In size, the largest longitudinal d is 13.9 pC/N, along (x, y, z) = (0.00, 0.85, 0.53). The largest voltage coefficient g of a plate with electrodes on its faces, which is d over the free crystal's permittivity, both along its normal, is 119 mV m/N, along c. The largest shear coefficient of any cut is 23.8 pC/N in size, with the field along a, and the shear in a plane that contains the field. The hydrostatic coefficient, which is the polarisation that an equal pressure on all sides gives, is 17.4 pC/N in size. For a field along the polar axis, in whichever sense gives the larger result, the least of the three principal strain coefficients is 2.2 pC/N, so the crystal swells in every direction.", "Spin–orbit coupling more than halves the gap in r²SCAN+rVV10, so these values, which leave it out, may be far off."]}, "run_times": {"this_property": ["r²SCAN+rVV10 finite-difference Γ-point phonons with their ground state (5 atoms, 242 k-points): 37 s on 16 vCPUs (AMD EPYC).", "r²SCAN DFPT permittivity and Born charges with their ground state (5 atoms, 242 k-points, further k-points of its own for the field's response): 29 s on 16 vCPUs (AMD EPYC).", "r²SCAN+rVV10 single point with Berry-phase polarisation (5 atoms, 9×9×9 k-mesh): 51 s on 4 vCPUs (AMD EPYC).", "r²SCAN+rVV10 single point with Berry-phase polarisation, 4 runs (5 atoms, 9×9×9 k-mesh): 32 to 34 s each on 16 vCPUs (AMD EPYC), summing to 2.2 min.", "Together these used 57 vCPU-minutes."]}}